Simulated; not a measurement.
{"formula": "Ca2SeF2", "space_group": "I4/mmm", "property": "effective masses", "method": {"name": "r²SCAN without spin–orbit coupling or phonons, as the bare bands' conductivity masses, averaged over each edge's carriers at 300 K", "program": "The DFT code and BoltzTraP2 26.3.1", "known_error": "In our tests against HSE06 with spin–orbit coupling, r²SCAN's mean masses were 8% off for the electrons of 12 semiconductors and 13% off for the holes of nine, which were mostly too light."}, "notes": ["A carrier's mass is the harmonic mean over directions.", "The distance to the next band is the least at one k-point, among the states within 0.1 eV of the edge.", "Values are capped at 50 mₑ. A heavier mass is only rough, and the interpolation's noise can make it far too light.", "Coordinates of k are in the reciprocal axes of the conventional cell.", "The remaining notes are on the crystal's structure and ground state.", "The gap in r²SCAN is typically 20 to 30% too narrow, by our tests."], "caution": "Some of these results are doubtful; see the notes after them.", "structure": {"cell": {"a": 3.787, "c": 12.185}, "sites": [["Ca", "4e", 0, 0, 0.3587], ["Se", "2a", 0, 0, 0], ["F", "4d", 0, 0.5, 0.25]], "relaxed_in": "r²SCAN", "starting_structure": "a calculated one from the Alexandria database"}, "values": {"electron_mass_mₑ": 1.2, "electron_masses_by_direction_mₑ": {"in the ab plane": 0.86, "along c": 4.2}, "electron_density_of_states_mass_mₑ": 1.5, "effective_density_of_conduction_states_at_300_K_per_cm3": 4.5e+19, "conduction_bottom_at": "zone-boundary point k = (0, 0, 1)", "distance_to_the_next_conduction_band_eV": 0.63, "hole_mass_mₑ": 0.73, "hole_masses_by_direction_mₑ": {"in the ab plane": 0.48, "along c": "over 50"}, "hole_density_of_states_mass_mₑ": 5.6, "effective_density_of_valence_states_at_300_K_per_cm3": 3.3e+20, "valence_top_at": "zone-boundary point k = (0.5, 0, 0.5)", "distance_to_the_next_valence_band_eV": 1.24}, "ground_state": {"method": "r²SCAN", "program": "dft", "energy_above_hull_meV_per_atom": 66, "magnetic_order": "none"}, "notes_on_the_results": {"notes": ["Holes, whose edge lies at the zone-boundary point k = (0.5, 0, 0.5): 0.48 mₑ in the ab plane and 200 along c, with a harmonic mean of 0.73. Their density-of-states mass, with all bands and valleys, is 5.62 mₑ. At the edge's own wavevector, the next band lies 1.34 eV lower. Among the states within 0.1 eV of the edge, that vertical distance falls to about 1.24 eV.", "HSE06 puts the conduction bottom at zone-boundary point k = (0.5, 0.5, 0), so the electrons' masses may differ from these."]}, "run_times": {"this_property": ["r²SCAN single point with band energies, 7 runs (5 atoms, 100 k-points): from 5 s (bands at 1 k-point) to 10 s (bands at 320 k-points) on 4 vCPUs (AMD EPYC), summing to 55 s.", "BoltzTraP2, band interpolation and Boltzmann transport (5 atoms, 3 bands, 796 irreducible k-points): 41 s on 4 vCPUs (AMD EPYC).", "Together these used 6.4 vCPU-minutes."]}}